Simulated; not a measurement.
{"formula": "Na2GaPaS5", "space_group": "Cmc2_1", "property": "orbital make-up of the electronic states", "method": {"name": "r²SCAN+rVV10, with Löwdin's projections of the states", "program": "our DFT code", "known_error": "In our tests on 61 crystals, our DFT code and VASP agreed within 0.05 eV on a centre and 1 point on a share nine times in ten, but another choice of orbitals often changes a share by 10 to 60% of itself, and typically moves a centre by 0.1 eV, or by 0.3 for an early metal's d and 0.7 for a metal's p."}, "notes": ["Our DFT code projects the states on free atoms' orbitals, made orthogonal by Löwdin's method, and our own script averages over energy, so counts and shares are approximate.", "A shell's centre is the mean energy of the middle 80% of its filled states, over all its element's atoms, and its marks are the means around their 10% and 90% points. Its count includes its share of the bonds, so a formally empty shell has one too.", "Energies are from the valence-band top, and states are counted down to −12 eV, or −17 for Ga 4s, Ga 4p, Pa 6d and S 3p. A shell may have gaps between its marks, so its centre is a mean and needn't be a level. Weight in a distant band can pull a mark far out, and the centre too.", "In reality the 5f states of Pa are much changed by spin–orbit coupling and by correlation, which are left out, so their figures are only a rough guide.", "The shares of the highest filled and the lowest empty state are means over any states that are degenerate with them. Those within 0.3 eV can differ, since a flatter band nearby can outweigh that state.", "The rest of the states lies in shells that aren't named, such as most elements' outer s, or in no orbital, as between the atoms. Most metals' empty p shells aren't projected on, so their neighbours' counts and shares take in part of that weight.", "The d shell of Pa is wide enough to take in part of the neighbours' states, so its weight in the filled states can be too high.", "The remaining notes are on the crystal's structure and ground state.", "Few compounds of Pa have been made, so a missing competing phase is likelier than usual.", "The gap in r²SCAN+rVV10 is typically 20 to 30% too narrow, by our tests.", "With spin–orbit coupling a gap in r²SCAN+rVV10 is usually too narrow, so it needn't be nearer the real one than the gap without."], "values": {"filled_shells": {"Ga 4s": {"electrons_per_atom": 1.0, "centre_eV": -7.48, "lower_mark_eV": -13.2, "upper_mark_eV": -4.0}, "Ga 4p": {"electrons_per_atom": 1.7, "centre_eV": null, "lower_mark_eV": null, "upper_mark_eV": -1.9}, "Pa 6d": {"electrons_per_atom": 2.7, "centre_eV": null, "lower_mark_eV": null, "upper_mark_eV": -1.6}, "Pa 5f": {"electrons_per_atom": 1.6, "centre_eV": -1.64, "lower_mark_eV": -3.7, "upper_mark_eV": -0.8}, "S 3p": {"electrons_per_atom": 4.6, "centre_eV": -2.09, "lower_mark_eV": -4.0, "upper_mark_eV": -0.7}}, "shares_within_0.3_eV_of_the_valence_band_top_percent": {"S 3p": 96, "Ga 4p": 2, "Pa 5f": 1, "the rest": 2}, "shares_within_0.3_eV_of_the_conduction_band_bottom_percent": {"Pa 5f": 93, "S 3p": 3, "Pa 6d": 2, "the rest": 2}, "shares_of_the_highest_filled_state_percent": {"S 3p": 97, "Ga 4p": 1, "Pa 5f": 1, "the rest": 1}, "shares_of_the_lowest_empty_state_percent": {"Pa 5f": 95, "S 3p": 2, "the rest": 2}}, "structure": {"cell": {"a": 3.931, "b": 17.087, "c": 12.671}, "sites": [["Na", "4a", 0, 0.0845, 0], ["Na", "4a", 0, 0.1087, 0.3234], ["Ga", "4a", 0, 0.4339, 0.2404], ["Pa", "4a", 0, 0.2203, 0.623], ["S", "4a", 0, 0.0582, 0.6335], ["S", "4a", 0, 0.2883, 0.9865], ["S", "4a", 0, 0.2971, 0.2688], ["S", "4a", 0, 0.3636, 0.6509], ["S", "4a", 0, 0.4982, 0.3866]], "relaxed_in": "r²SCAN+rVV10", "starting_structure": "a calculated one from the Alexandria database"}, "ground_state": {"method": "r²SCAN+rVV10", "program": "our DFT code", "energy_above_hull_meV_per_atom": 81, "magnetic_order": "none"}, "notes_on_the_results": {"notes": ["Part of Ga 4p lies far down, among the s bands, which pull its lower mark down to −12.5 eV, and can pull its centre too, which comes out at −5.86 eV, so neither is given as a value.", "Part of Pa 6d lies far down, among the s bands, which pull its lower mark down to −12.3 eV, and can pull its centre too, which comes out at −4.49 eV, so neither is given as a value."]}, "run_times": {"this_property": ["Our DFT code, r²SCAN+rVV10 single point with density of states (18 atoms, 147 k-points, 1,125-point k-mesh for the density of states): 2.5 min on 16 vCPUs (Intel Xeon)."]}}